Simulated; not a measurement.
{"series": "Core levels after adsorption of H2S and the thiols, RSH, on bare NiSi(010), in the setting Pnma, whose b is the shortest axis", "what_changes": "the group R", "about": "These values are gathered from the members' own records, and the series may have further members that aren't given here. A pair of members is compared in the methods that have both. The methods disagree on it if two put it in opposite orders, each by more than any stated margin, and it's otherwise too close to tell if one is within that margin. Signs are counted likewise. A percentage is null where the mean size is within the margin. Agreement between methods doesn't show that they're right.", "quantities": [{"quantity": "S 2p3/2 binding energy from the Fermi level, in eV", "methods_and_checks": ["Plane-wave PAW DFT in VASP 6.6.1, as the difference of total energies with and without a core hole, corrected on a surface for the hole's periodic images. Each functional takes the same structure, which r²SCAN+rVV10 in our DFT code relaxed, mostly from a learned potential's proposal. Each element's binding energies are tied to one measured line, so the functionals' agreement on their size shows little, and it's their changes between members that test them. The runs have a frozen core, and on our test molecules r²SCAN's 2p shifts of Al, Si, P and S were on average 6 to 7% larger than all-electron PySCF's, by up to 0.6 eV, and some metals' were off by as large a share or more. A small shift whose initial- and final-state parts nearly cancel can be off by a larger one. A member with unlike atoms of an element gives the sort that its note names. Unless the quantity names an element, that atom can be of another element from one member to the next, as the one that binds comes first. Outside metals each face has its own zero, its vacuum level, so a change of binding energy between faces includes that of their potentials, and spectra wouldn't show it as it stands. Members can differ in their site and coverage, and their own records have the known errors."], "members": [{"member": "H2S", "note": "2p3/2 of S in H2S, bonded to 2 H, and to 2 Ni of the surface; its sort is unchecked against measurements", "r²SCAN": 164.38, "RPBE": 164.31, "PBEsol": 164.32}, {"member": "MeSH", "note": "2p3/2 of S in MeSH, bonded to H and C, and to Ni of the surface; its sort is unchecked against measurements", "r²SCAN": 163.89, "RPBE": 163.86, "PBEsol": 163.86}, {"member": "EtSH", "note": "2p3/2 of S in EtSH, bonded to H and C, and to Ni of the surface; its sort is unchecked against measurements", "r²SCAN": 163.74, "RPBE": 163.73, "PBEsol": 163.71}, {"member": "BuSH", "note": "2p3/2 of S in BuSH, bonded to H and C, and to Ni of the surface; its sort is unchecked against measurements", "r²SCAN": 163.68, "RPBE": 163.67, "PBEsol": 163.64}], "agreement": {"margin": 0.1, "all methods": {"on_each_member's_sign": {"agree": 4, "disagree": 0}, "on_each_pair's_order": {"agree": 5, "disagree": 0, "too_close_to_tell": 1}}, "RPBE against r²SCAN": {"on_each_member's_sign": {"agree": 4, "disagree": 0}, "on_each_pair's_order": {"agree": 5, "disagree": 0, "too_close_to_tell": 1}, "mean_difference": -0.03, "mean_absolute_difference_as_percent_of_the_mean_size": 0.0, "mean_absolute_difference_in_changes_between_members_as_percent_of_their_mean_size": 8.9}, "PBEsol against r²SCAN": {"on_each_member's_sign": {"agree": 4, "disagree": 0}, "on_each_pair's_order": {"agree": 5, "disagree": 0, "too_close_to_tell": 1}, "mean_difference": -0.04, "mean_absolute_difference_as_percent_of_the_mean_size": 0.0, "mean_absolute_difference_in_changes_between_members_as_percent_of_their_mean_size": 4.4}}}, {"quantity": "shift of the named atom's line from the free molecule's, in eV", "methods_and_checks": ["Plane-wave PAW DFT in VASP 6.6.1, as the difference of total energies with and without a core hole, corrected on a surface for the hole's periodic images. Each functional takes the same structure, which r²SCAN+rVV10 in our DFT code relaxed, mostly from a learned potential's proposal. Each element's binding energies are tied to one measured line, so the functionals' agreement on their size shows little, and it's their changes between members that test them. The runs have a frozen core, and on our test molecules r²SCAN's 2p shifts of Al, Si, P and S were on average 6 to 7% larger than all-electron PySCF's, by up to 0.6 eV, and some metals' were off by as large a share or more. A small shift whose initial- and final-state parts nearly cancel can be off by a larger one. A member with unlike atoms of an element gives the sort that its note names. Unless the quantity names an element, that atom can be of another element from one member to the next, as the one that binds comes first. Outside metals each face has its own zero, its vacuum level, so a change of binding energy between faces includes that of their potentials, and spectra wouldn't show it as it stands. Members can differ in their site and coverage, and their own records have the known errors."], "members": [{"member": "H2S", "note": "2p3/2 of S in H2S, bonded to 2 H, and to 2 Ni of the surface; counted from free H2S's S bonded to 2 H; its sort is unchecked against measurements", "r²SCAN": -1.1, "RPBE": -1.35, "PBEsol": -1.15}, {"member": "MeSH", "note": "2p3/2 of S in MeSH, bonded to H and C, and to Ni of the surface; counted from free MeSH's S bonded to H and C; its sort is unchecked against measurements", "r²SCAN": -0.85, "RPBE": -1.05, "PBEsol": -0.92}, {"member": "EtSH", "note": "2p3/2 of S in EtSH, bonded to H and C, and to Ni of the surface; counted from free EtSH's S bonded to H and C; its sort is unchecked against measurements", "r²SCAN": -0.71, "RPBE": -0.89, "PBEsol": -0.78}, {"member": "BuSH", "note": "2p3/2 of S in BuSH, bonded to H and C, and to Ni of the surface; counted from free BuSH's S bonded to H and C; its sort is unchecked against measurements", "r²SCAN": -0.65, "RPBE": -0.81, "PBEsol": -0.72}], "agreement": {"margin": 0.1, "all methods": {"on_each_member's_sign": {"agree": 4, "disagree": 0}, "on_each_pair's_order": {"agree": 5, "disagree": 0, "too_close_to_tell": 1}}, "RPBE against r²SCAN": {"on_each_member's_sign": {"agree": 4, "disagree": 0}, "on_each_pair's_order": {"agree": 5, "disagree": 0, "too_close_to_tell": 1}, "mean_difference": -0.198, "mean_absolute_difference_as_percent_of_the_mean_size": 23.9, "mean_absolute_difference_in_changes_between_members_as_percent_of_their_mean_size": 19.5}, "PBEsol against r²SCAN": {"on_each_member's_sign": {"agree": 4, "disagree": 0}, "on_each_pair's_order": {"agree": 5, "disagree": 0, "too_close_to_tell": 1}, "mean_difference": -0.065, "mean_absolute_difference_as_percent_of_the_mean_size": 7.9, "mean_absolute_difference_in_changes_between_members_as_percent_of_their_mean_size": 4.0}}}, {"quantity": "shift from the substrate's own line, of a surface atom that the species has changed, in eV", "methods_and_checks": ["Plane-wave PAW DFT in VASP 6.6.1, as the difference of total energies with and without a core hole, corrected on a surface for the hole's periodic images. Each functional takes the same structure, which r²SCAN+rVV10 in our DFT code relaxed, mostly from a learned potential's proposal. Each element's binding energies are tied to one measured line, so the functionals' agreement on their size shows little, and it's their changes between members that test them. The runs have a frozen core, and on our test molecules r²SCAN's 2p shifts of Al, Si, P and S were on average 6 to 7% larger than all-electron PySCF's, by up to 0.6 eV, and some metals' were off by as large a share or more. A small shift whose initial- and final-state parts nearly cancel can be off by a larger one. A member with unlike atoms of an element gives the sort that its note names. Unless the quantity names an element, that atom can be of another element from one member to the next, as the one that binds comes first. Outside metals each face has its own zero, its vacuum level, so a change of binding energy between faces includes that of their potentials, and spectra wouldn't show it as it stands. Members can differ in their site and coverage, and their own records have the known errors."], "members": [{"member": "H2S", "note": "2p3/2 of surface Ni bonded to 4 Si, and to S of the species; its sort is unchecked against measurements", "r²SCAN": -0.78, "RPBE": -0.74, "PBEsol": -0.73}, {"member": "MeSH", "note": "2p3/2 of surface Ni bonded to 4 Si, and to S of the species; its sort is unchecked against measurements", "r²SCAN": -0.67, "RPBE": -0.64, "PBEsol": -0.63}, {"member": "EtSH", "note": "2p3/2 of surface Ni bonded to 4 Si, and to S of the species; its sort is unchecked against measurements", "r²SCAN": -0.66, "RPBE": -0.63, "PBEsol": -0.62}, {"member": "BuSH", "note": "2p3/2 of surface Ni bonded to 4 Si, and to S of the species; its sort is unchecked against measurements", "r²SCAN": -0.65, "RPBE": -0.63, "PBEsol": -0.61}], "agreement": {"margin": 0.1, "all methods": {"on_each_member's_sign": {"agree": 4, "disagree": 0}, "on_each_pair's_order": {"agree": 2, "disagree": 0, "too_close_to_tell": 4}}, "RPBE against r²SCAN": {"on_each_member's_sign": {"agree": 4, "disagree": 0}, "on_each_pair's_order": {"agree": 2, "disagree": 0, "too_close_to_tell": 4}, "mean_difference": 0.03, "mean_absolute_difference_as_percent_of_the_mean_size": 4.3, "mean_absolute_difference_in_changes_between_members_as_percent_of_their_mean_size": null}, "PBEsol against r²SCAN": {"on_each_member's_sign": {"agree": 4, "disagree": 0}, "on_each_pair's_order": {"agree": 2, "disagree": 0, "too_close_to_tell": 4}, "mean_difference": 0.0425, "mean_absolute_difference_as_percent_of_the_mean_size": 6.2, "mean_absolute_difference_in_changes_between_members_as_percent_of_their_mean_size": null}}}, {"quantity": "C 1s binding energy from the Fermi level, in eV", "methods_and_checks": ["Plane-wave PAW DFT in VASP 6.6.1, as the difference of total energies with and without a core hole, corrected on a surface for the hole's periodic images. Each functional takes the same structure, which r²SCAN+rVV10 in our DFT code relaxed, mostly from a learned potential's proposal. Each element's binding energies are tied to one measured line, so the functionals' agreement on their size shows little, and it's their changes between members that test them. The runs have a frozen core, and on our test molecules r²SCAN's 2p shifts of Al, Si, P and S were on average 6 to 7% larger than all-electron PySCF's, by up to 0.6 eV, and some metals' were off by as large a share or more. A small shift whose initial- and final-state parts nearly cancel can be off by a larger one. A member with unlike atoms of an element gives the sort that its note names. Unless the quantity names an element, that atom can be of another element from one member to the next, as the one that binds comes first. Outside metals each face has its own zero, its vacuum level, so a change of binding energy between faces includes that of their potentials, and spectra wouldn't show it as it stands. Members can differ in their site and coverage, and their own records have the known errors."], "members": [{"member": "MeSH", "note": "1s of C in MeSH, bonded to 3 H and S; its sort is unchecked against measurements", "r²SCAN": 285.47, "RPBE": 285.42, "PBEsol": 285.39}, {"member": "EtSH", "note": "1s of C in EtSH, bonded to 2 H, C and S; its sort is unchecked against measurements", "r²SCAN": 285.55, "RPBE": 285.52, "PBEsol": 285.52}, {"member": "BuSH", "note": "1s of C in BuSH, bonded to 2 H, C and S; its sort is unchecked against measurements", "r²SCAN": 285.4, "RPBE": 285.38, "PBEsol": 285.37}], "agreement": {"margin": 0.1, "all methods": {"on_each_member's_sign": {"agree": 3, "disagree": 0}, "on_each_pair's_order": {"agree": 1, "disagree": 0, "too_close_to_tell": 2}}, "RPBE against r²SCAN": {"on_each_member's_sign": {"agree": 3, "disagree": 0}, "on_each_pair's_order": {"agree": 1, "disagree": 0, "too_close_to_tell": 2}, "mean_difference": -0.0333, "mean_absolute_difference_as_percent_of_the_mean_size": 0.0, "mean_absolute_difference_in_changes_between_members_as_percent_of_their_mean_size": 20.0}, "PBEsol against r²SCAN": {"on_each_member's_sign": {"agree": 3, "disagree": 0}, "on_each_pair's_order": {"agree": 1, "disagree": 0, "too_close_to_tell": 2}, "mean_difference": -0.0467, "mean_absolute_difference_as_percent_of_the_mean_size": 0.0, "mean_absolute_difference_in_changes_between_members_as_percent_of_their_mean_size": 33.3}}}]}